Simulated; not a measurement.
{"formula": "LiSrAlF6", "space_group": "P-31c", "property": "band gap under pressure", "method": {"name": "r²SCAN, from cells of slightly less and more volume with the shape and atoms relaxed, at 0 K", "program": "dft", "known_error": "In our tests of r²SCAN on nine mostly stiff crystals without moments, the gap's dE/d ln V was on average 1.0 eV from the measured one and its dE/dP 7 meV per GPa, though a soft crystal's error per GPa can be many times that."}, "notes": ["The remaining notes are on the crystal's structure and ground state.", "The gap of a halide in r²SCAN is typically 25 to 35% too narrow, by our tests."], "values": {"gap_slope_with_pressure_meV_per_GPa": 89.3, "gap_slope_with_log_volume_eV": -5.9, "least_direct_gap_slope_with_log_volume_eV": -5.91, "hydrostatic_bulk_modulus_GPa": 66.1}, "structure": {"cell": {"a": 5.06, "c": 10.295}, "sites": [["Li", "2c", "1/3", "2/3", 0.25], ["Sr", "2b", 0, 0, 0], ["Al", "2d", "2/3", "1/3", 0.25], ["F", "12i", 0.029, 0.3862, 0.6491]], "relaxed_in": "r²SCAN", "starting_structure": "a calculated one from the Materials Project"}, "ground_state": {"method": "r²SCAN", "program": "dft", "energy_above_hull_meV_per_atom": 0, "band_gap_eV": 8.35, "magnetic_order": "none"}, "notes_on_the_results": {"notes": ["With 2% less and more volume (steps of 0.02 in ln V), and the shape and atoms relaxed, the pressure changes by +1.38 and −1.26 GPa, which is a bulk modulus of 66.1 GPa. Each 1% of volume changes a by 0.35% and c by 0.29%.", "The r²SCAN gap changes by +118 meV when squeezed and by −118 meV when stretched, so dE/d ln V is −5.90 eV and dE/dP is 89.3 meV per GPa.", "The least direct gap changes by +118 meV when squeezed and by −118 meV when stretched, so its dE/d ln V is −5.91 eV and its dE/dP is 89.5 meV per GPa."]}, "run_times": {"this_property": ["r²SCAN relaxation in a fixed cell, 5 runs (18 atoms, 256 k-points): from 8 s (1 step) to 16 s (4 steps) on 16 vCPUs (AMD EPYC), summing to 55 s.", "r²SCAN single point with band energies, 3 runs (18 atoms, 48 k-points, bands at 30 k-points): 13 s each on 4 vCPUs (AMD EPYC), summing to 39 s.", "Together these used 17 vCPU-minutes."]}}